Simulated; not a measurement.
{"formula": "YCrTeO6", "space_group": "P-31c", "property": "band gap", "method": {"name": "HSE06, without phonons or spin–orbit coupling, but for the values that name the coupling", "program": "dft", "known_error": "In our tests on 44 magnetic insulators of 3d metals, HSE06 missed the measured gap, mostly an edge of absorption, by 0.7 eV on average, and was usually too wide."}, "notes": ["Whether the gap is direct is judged in the zone of the magnetic cell, which is twice as large as the crystal's primitive cell and folds its bands.", "Excitations within a partly filled d shell can absorb light far below this gap.", "That is with the moments along c, and is only an estimate, since a magnet's band edges may be other states in the two methods.", "The remaining notes are on the crystal's structure and ground state.", "r²SCAN+U can choose the wrong magnetic order, or give one to a crystal that really has none."], "caution": "The crystal's structure or ground state is in some doubt; see the notes after the results.", "structure": {"cell": {"a": 5.121, "c": 9.728}, "sites": [["Y", "2b", 0, 0, 0], ["Cr", "2c", "1/3", "2/3", 0.25], ["Te", "2d", "2/3", "1/3", 0.25], ["O", "12i", 0.009, 0.3655, 0.6403]], "relaxed_in": "r²SCAN+U (U = 1 eV on Cr)", "starting_structure": "a calculated one from the Materials Project"}, "values": {"band_gap_eV": 4.52, "gap_type": "indirect", "least_direct_gap_eV": 4.68, "band_gap_with_spin_orbit_eV": 4.53, "sizes_of_the_largest_moments_within_atomic_spheres_μB": {"Cr": 2.45}}, "ground_state": {"method": "r²SCAN+U", "program": "dft", "energy_above_hull_meV_per_atom": 0, "band_gap_eV": 3.23, "band_gap_with_spin_orbit_eV": 3.24, "magnetic_order": "antiferromagnetic"}, "notes_on_the_results": {"notes": ["The gap with spin–orbit coupling is HSE06's, plus the 0.01 eV that the coupling adds to the gap in r²SCAN+U on this structure.", "The remaining notes are on the crystal's structure and ground state.", "Learned potentials relaxed some other structures of this formula and put them higher, and DFT didn't calculate them, so one may still be lower."]}, "run_times": {"this_property": ["HSE06 single point with band energies (36 atoms, 18 k-points, bands at 4 k-points, spin-polarised): 15 min on 16 vCPUs (Intel Xeon)."]}}